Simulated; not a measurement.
{"formula": "NaOsBr5", "space_group": "C2/c", "property": "band gap", "method": {"name": "HSE06, without phonons or spin–orbit coupling", "program": "dft", "known_error": "In our one test on a magnet of a 4d or 5d metal HSE06's gap was about 2 eV wider than the measured one, and in 44 magnetic insulators of 3d metals it missed by 0.7 eV on average."}, "notes": ["Whether the gap is direct is judged in the zone of the magnetic cell, which is twice as large as the crystal's primitive cell and folds its bands.", "Spin–orbit coupling, which is left out, may change this gap.", "The remaining notes are on the crystal's structure and ground state.", "The magnetic orders were compared without spin–orbit coupling, which is strong on Os, and can change which is lowest.", "r²SCAN+rVV10 can choose the wrong magnetic order, or give one to a crystal that really has none."], "caution": "The crystal's structure or ground state is in some doubt; see the notes after the results.", "values": {"band_gap_eV": 1.26, "gap_type": "direct", "least_direct_gap_eV": 1.26, "band_gap_with_spin_orbit_eV": null}, "structure": {"cell": {"a": 7.976, "b": 11.381, "c": 8.977, "beta": 108.84}, "sites": [["Na", "4e", 0, 0.3868, 0.25], ["Os", "4a", 0, 0, 0], ["Br", "4e", 0, 0.0977, 0.25], ["Br", "8f", 0.1289, 0.1879, 0.625], ["Br", "8f", 0.1977, 0.4216, 0.9564]], "relaxed_in": "r²SCAN+rVV10", "starting_structure": "a calculated one from the Alexandria database"}, "ground_state": {"method": "r²SCAN+rVV10", "program": "dft", "energy_above_hull_meV_per_atom": 60, "band_gap_eV": 0.35, "band_gap_with_spin_orbit_eV": 0.37, "magnetic_order": "antiferromagnetic"}, "notes_on_the_results": {"notes": ["HSE06 with spin–orbit coupling isn't set up here for magnets. The change that the coupling makes in r²SCAN+rVV10 would leave a gap of 1.28 eV, but what it does to this partly filled shell there needn't hold in HSE06.", "The remaining notes are on the crystal's structure and ground state.", "The crystal's relaxation moved far from the starting structure.", "The crystal's strongest bonds, judged by their lengths, formed layers before its relaxation, and now form a three-dimensional network.", "By the formula's charges, its Os has four 5d electrons, and in an octahedron spin–orbit coupling usually leaves such an ion with no moment (J = 0). So the real crystal may well have no moments on Os, and no order of them. In our tests K₂OsBr₆ and Ba₂YIrO₆ kept their moments even with the coupling, though both are really non-magnetic (Warzanowski et al., doi:10.1103/PhysRevB.108.125120, 2023; and Hammerath et al., arXiv:1707.06027, 2017)."]}, "run_times": {"this_property": ["HSE06 single point with band energies (28 atoms, 12 k-points, bands at 6 k-points, spin-polarised): 58 s on 32 vCPUs (Intel Xeon)."]}}